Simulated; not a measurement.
{"material": "amorphous SiO₂/largely crystalline HfO₂ with an oxide layer of 75% Ca and 25% P", "family": "dipole layers between amorphous silica and largely crystalline hafnia", "design": {"dopant": "P", "codopant": "Ca", "share": 75}, "added_cations_1e14_per_cm2": {"Ca": 5.44, "P": 1.81}, "method": "Learned potentials made this structure. NEP89 quenched the two films, and PET-MAD relaxed them, and then, with every mass set to 25 u, melted the middle of the stack at 5000 K, held it at 3200 K for 4.5 ps, cooled it to 1400 K in 9 ps and then to 100 K, and relaxed it. r²SCAN at 500 eV (PAW, Γ point, dipole correction) then relaxed it for up to 12 steps, towards 0.12 eV/Å. Atoms tagged 0 stayed where the potentials put them, and those tagged 2 moved as one body. The undoped stacks' and crystalline oxides' values were calculated beforehand in the DFT code, with the same PAW files. A threshold shift is the vacuum step of a blank, which is the same stack with a layer of HfO₂, less this stack's. In trials with P alone, no chain of bonds joined the silica to the hafnia in 3 of 16 cells. The shift of such a cell is that of two separate faces with the oxide between them, and not of a bonded gate stack.", "check_against_measurements": "This method missed its check: for six elements, differences between mean shifts were 0.32 V off, where 0.25 was allowed and predicting no change gives 0.44. That supports a large change's direction, and not its size. The other quantities are unchecked. No measured shift was compared for Ca. No measured shift was compared for P.", "limits": "There is no silicon channel, gate metal or fixed charge, and the layer was put at the interface by hand. The potentials have no explicit long-range electrostatics. PET-MAD's energies favour large dipoles more than r²SCAN's do, so it probably exaggerates differences between layers. The slab's free faces can set its gap. The melt's height is fixed by an assumed volume for each oxide, which the added thickness mostly repeats.", "note": "This is one small glass. Its step scatters from glass to glass by 0.6 to 1.2 V, depending on the layer, so only the mean of many is a prediction. A state's shares are as the DFT code divides it among the atoms, and another division would give other shares.", "zero_of_the_shifts": "The blank only adds HfO₂ to HfO₂, which should shift nothing, yet its vacuum step lies 0.26 ± 0.05 V from that of the stack with no layer, for an unknown cause. So the zero of these shifts is unsure by about that much, and those from the blank were mostly more negative than the measured ones.", "threshold_shift_of_all_cells_V": {"mean": -0.69, "standard_error": 0.088, "cells": 128, "mean_from_the_stack_with_no_layer": -0.425}, "r2SCAN": {"vacuum_step_hafnia_less_silica_eV": -0.946, "slab_gap_eV": 4.389, "highest_filled_state_shares": {"O": 0.95, "Si": 0.0, "Hf": 0.04, "Ca": 0.01, "P": 0.0}, "lowest_empty_state_shares": {"O": 0.39, "Si": 0.0, "Hf": 0.61, "Ca": 0.0, "P": 0.0}, "threshold_shift_V": -0.731, "largest_force_left_eV_per_angstrom": 0.076, "dopants": {"Ca": {"effective_coordination_number": 5.1, "oxygen_bond_angstrom": 2.354, "share_of_its_oxygens_on_Si": 0.24, "share_of_its_oxygens_on_Hf": 0.68}, "P": {"effective_coordination_number": 3.93, "oxygen_bond_angstrom": 1.542, "share_of_its_oxygens_on_Si": 0.25, "share_of_its_oxygens_on_Hf": 0.25}}, "Si_O_Si_bridges": 45, "oxygens_on_one_Si": 6, "O_O_bonds": 0}, "structure_from_the_learned_potentials": {"cell_angstrom": [10.5, 10.5, 29.0], "elements": "O O O O Si O O Si Si Si O O Si O O O O Si Si O O O O O Si Si O Si O O O O O Si Si Si O Si Si Si Si O O O O O O Si O O O O O O O O O O Si Si Si O O Si O O Si O O O Si O O O Hf O O Hf O O O Hf O O Hf O Hf Hf O O O O Hf Hf Hf O O O Hf Hf O O O O O O O Hf Hf Hf Hf O O Hf Hf O O O O Hf O O Hf Hf O Hf O Hf O O O Hf O O O O O O Hf O O O O O O O O O Ca Ca Ca Ca Ca O Ca O O O P O O P O", "tags": "0100101111100111011011101001101010000000011100100110101000010000011011102121121212222122211211122112222222111111122211111211211212121212222212111111111111111111111", "positions_angstrom": [[6.782, 2.084, 7.446], [10.331, 7.249, 10.002], [2.41, 1.189, 8.244], [6.141, 0.869, 5.207], [1.06, 8.188, 12.871], [6.708, 7.78, 6.475], [6.203, 7.189, 12.712], [0.2, 0.209, 11.38], [10.293, 5.59, 9.702], [6.869, 8.495, 12.061], [3.0, 4.659, 12.154], [4.824, 8.987, 5.328], [7.979, 6.825, 6.893], [5.631, 4.631, 12.212], [4.536, 5.94, 10.169], [1.688, 8.513, 14.351], [10.348, 5.186, 8.129], [2.473, 0.444, 9.693], [8.696, 7.238, 9.799], [9.706, 1.882, 7.849], [1.36, 1.118, 10.697], [7.717, 9.245, 13.26], [8.651, 5.6, 10.071], [5.014, 4.557, 7.644], [5.304, 0.496, 11.126], [10.426, 5.354, 6.513], [1.465, 5.712, 6.061], [1.463, 5.204, 12.183], [2.166, 9.406, 9.25], [2.702, 5.34, 8.339], [0.796, 4.847, 10.701], [10.083, 3.88, 5.957], [9.877, 0.334, 12.802], [9.359, 0.531, 8.683], [7.016, 2.098, 5.834], [4.957, 0.007, 5.935], [5.346, 5.989, 5.385], [6.513, 0.741, 8.304], [1.21, 9.049, 7.967], [5.143, 7.518, 5.995], [9.977, 2.309, 6.303], [7.826, 8.133, 10.802], [9.484, 9.838, 15.237], [0.614, 4.687, 13.396], [9.336, 6.486, 6.018], [7.905, 10.429, 8.322], [3.81, 0.49, 10.567], [2.366, 6.455, 7.212], [0.948, 1.643, 5.968], [5.724, 9.48, 11.522], [6.181, 1.053, 9.874], [7.331, 5.355, 7.082], [1.092, 9.37, 11.756], [8.602, 1.874, 5.494], [4.156, 3.617, 10.011], [1.222, 7.476, 7.757], [6.362, 3.542, 5.434], [3.753, 7.246, 6.858], [2.174, 0.802, 6.648], [6.058, 5.693, 13.362], [5.979, 4.816, 6.363], [10.334, 9.829, 8.242], [5.356, 10.391, 7.532], [4.13, 4.898, 8.96], [1.809, 9.721, 6.62], [9.944, 8.112, 13.255], [4.333, 4.685, 11.268], [3.577, 0.885, 5.827], [9.48, 0.486, 10.315], [7.334, 5.32, 14.209], [9.26, 9.585, 13.648], [8.545, 7.534, 8.213], [7.574, 5.638, 21.967], [7.848, 4.726, 18.581], [2.322, 6.758, 22.263], [2.217, 7.01, 20.126], [7.182, 2.01, 17.952], [9.324, 1.506, 22.265], [4.187, 9.635, 18.028], [7.572, 8.165, 21.775], [5.098, 7.711, 15.796], [4.072, 4.174, 23.363], [4.064, 2.917, 21.78], [5.822, 8.13, 23.726], [2.322, 1.509, 22.265], [7.521, 7.194, 17.991], [5.824, 6.756, 22.258], [4.072, 9.423, 23.361], [2.325, 5.324, 23.793], [0.98, 1.92, 17.954], [9.479, 7.395, 16.131], [0.569, 8.164, 21.777], [7.649, 8.513, 19.642], [2.307, 0.318, 18.244], [3.917, 3.072, 19.562], [5.826, 5.322, 23.787], [0.57, 2.915, 21.782], [7.366, 9.83, 17.906], [5.748, 0.438, 18.482], [5.823, 1.507, 22.263], [9.323, 2.879, 23.735], [2.32, 8.131, 23.733], [5.822, 0.071, 23.79], [2.324, 0.073, 23.791], [4.072, 0.392, 21.971], [7.572, 2.914, 21.779], [4.155, 6.762, 18.488], [9.401, 5.986, 17.723], [7.396, 3.077, 19.628], [0.742, 3.079, 19.613], [4.067, 8.377, 19.679], [3.091, 6.131, 16.194], [9.278, 9.619, 19.935], [0.572, 9.42, 23.362], [7.573, 9.419, 23.36], [9.323, 0.069, 23.792], [0.881, 7.223, 17.818], [2.28, 9.483, 19.76], [5.972, 7.068, 20.181], [0.547, 8.74, 16.196], [9.376, 7.023, 19.938], [7.573, 0.39, 21.973], [2.32, 5.728, 18.466], [6.035, 5.866, 18.58], [9.322, 8.128, 23.729], [0.46, 8.391, 19.653], [2.37, 4.319, 20.068], [7.574, 4.173, 23.36], [5.758, 1.733, 20.107], [9.322, 5.322, 23.789], [3.368, 4.087, 17.849], [0.573, 4.171, 23.366], [2.343, 1.712, 20.106], [5.822, 2.882, 23.731], [4.011, 1.628, 17.989], [0.573, 0.388, 21.972], [0.575, 5.637, 21.973], [2.321, 2.881, 23.737], [9.325, 6.756, 22.26], [4.064, 8.167, 21.777], [9.312, 2.265, 19.936], [4.072, 5.64, 21.972], [5.833, 9.556, 19.966], [5.615, 4.241, 19.69], [4.687, 5.742, 14.314], [5.786, 10.442, 14.713], [1.638, 6.844, 12.256], [3.814, 1.404, 14.508], [7.319, 8.584, 16.003], [2.893, 2.74, 16.148], [9.242, 0.716, 18.163], [3.728, 9.489, 15.114], [7.247, 3.79, 16.009], [9.234, 4.717, 16.284], [9.517, 5.789, 14.363], [0.391, 4.764, 18.547], [5.441, 1.332, 12.536], [5.547, 5.379, 16.604], [4.544, 6.279, 15.783], [2.082, 10.222, 16.338], [6.102, 2.468, 14.679], [5.316, 1.299, 14.149], [0.355, 9.685, 17.984]]}, "structure_after_r2SCAN": {"cell_angstrom": [10.5, 10.5, 29.0], "elements": "O O O O Si O O Si Si Si O O Si O O O O Si Si O O O O O Si Si O Si O O O O O Si Si Si O Si Si Si Si O O O O O O Si O O O O O O O O O O Si Si Si O O Si O O Si O O O Si O O O Hf O O Hf O O O Hf O O Hf O Hf Hf O O O O Hf Hf Hf O O O Hf Hf O O O O O O O Hf Hf Hf Hf O O Hf Hf O O O O Hf O O Hf Hf O Hf O Hf O O O Hf O O O O O O Hf O O O O O O O O O Ca Ca Ca Ca Ca O Ca O O O P O O P O", "tags": "0100101111100111011011101001101010000000011100100110101000010000011011102121121212222122211211122112222222111111122211111211211212121212222212111111111111111111111", "positions_angstrom": [[6.782, 2.084, 7.446], [10.368, 7.228, 9.981], [2.41, 1.189, 8.244], [6.141, 0.869, 5.207], [0.935, 8.262, 12.814], [6.708, 7.78, 6.475], [6.215, 7.231, 12.492], [0.176, 0.27, 11.334], [10.285, 5.572, 9.71], [6.85, 8.57, 11.912], [2.982, 4.74, 12.126], [4.824, 8.987, 5.328], [7.979, 6.825, 6.893], [5.646, 4.632, 12.115], [4.526, 5.96, 10.14], [1.57, 8.679, 14.251], [10.348, 5.186, 8.129], [2.457, 0.452, 9.684], [8.737, 7.26, 9.786], [9.706, 1.882, 7.849], [1.347, 1.159, 10.666], [7.593, 9.415, 13.117], [8.645, 5.629, 10.08], [5.014, 4.557, 7.644], [5.285, 0.541, 11.064], [10.426, 5.354, 6.513], [1.465, 5.712, 6.061], [1.418, 5.175, 12.222], [2.17, 9.41, 9.245], [2.702, 5.34, 8.339], [0.731, 4.806, 10.748], [10.083, 3.88, 5.957], [9.869, 0.465, 12.743], [9.359, 0.531, 8.683], [7.016, 2.098, 5.834], [4.957, 0.007, 5.935], [5.346, 5.989, 5.385], [6.513, 0.741, 8.304], [1.21, 9.049, 7.967], [5.143, 7.518, 5.995], [9.977, 2.309, 6.303], [7.918, 8.239, 10.743], [9.248, 10.081, 15.105], [0.678, 4.565, 13.473], [9.336, 6.486, 6.018], [7.905, 10.429, 8.322], [3.779, 0.539, 10.558], [2.366, 6.455, 7.212], [0.948, 1.643, 5.968], [5.687, 9.498, 11.334], [6.163, 1.126, 9.839], [7.331, 5.355, 7.082], [1.001, 9.384, 11.645], [8.602, 1.874, 5.494], [4.112, 3.626, 10.008], [1.222, 7.476, 7.757], [6.362, 3.542, 5.434], [3.753, 7.246, 6.858], [2.174, 0.802, 6.648], [6.038, 5.775, 13.199], [5.979, 4.816, 6.363], [10.334, 9.829, 8.242], [5.356, 10.391, 7.532], [4.13, 4.898, 8.96], [1.809, 9.721, 6.62], [9.813, 8.273, 13.18], [4.309, 4.71, 11.241], [3.577, 0.885, 5.827], [9.449, 0.541, 10.296], [7.298, 5.449, 14.075], [9.129, 9.754, 13.532], [8.545, 7.534, 8.213], [7.309, 6.002, 21.635], [7.586, 5.039, 18.282], [2.057, 7.121, 21.932], [1.979, 7.356, 19.809], [6.937, 2.32, 17.643], [9.059, 1.87, 21.933], [3.922, 9.915, 17.631], [7.307, 8.528, 21.443], [4.934, 7.901, 15.467], [3.807, 4.537, 23.032], [3.799, 3.281, 21.448], [5.558, 8.494, 23.394], [2.057, 1.872, 21.933], [7.266, 7.512, 17.686], [5.56, 7.12, 21.926], [3.807, 9.786, 23.029], [2.06, 5.687, 23.461], [0.686, 2.257, 17.633], [9.285, 7.614, 15.866], [0.304, 8.528, 21.445], [7.387, 8.862, 19.316], [2.037, 0.67, 17.944], [3.657, 3.388, 19.216], [5.561, 5.686, 23.455], [0.306, 3.278, 21.45], [7.121, 10.146, 17.607], [5.488, 0.757, 18.131], [5.559, 1.87, 21.931], [9.058, 3.242, 23.403], [2.055, 8.494, 23.401], [5.558, 0.434, 23.458], [2.059, 0.436, 23.459], [3.807, 0.755, 21.639], [7.307, 3.278, 21.447], [3.898, 7.072, 18.148], [9.154, 6.294, 17.474], [7.128, 3.391, 19.317], [0.479, 3.416, 19.294], [3.805, 8.699, 19.34], [2.9, 6.364, 15.806], [9.02, 9.949, 19.618], [0.308, 9.783, 23.03], [7.308, 9.782, 23.028], [9.059, 0.433, 23.46], [0.691, 7.556, 17.528], [2.05, 9.829, 19.451], [5.694, 7.425, 19.852], [0.343, 9.004, 15.986], [9.122, 7.362, 19.611], [7.309, 0.753, 21.641], [2.078, 6.026, 18.169], [5.788, 6.196, 18.28], [9.057, 8.491, 23.398], [0.224, 8.727, 19.357], [2.149, 4.659, 19.762], [7.31, 4.536, 23.028], [5.496, 2.062, 19.766], [9.057, 5.685, 23.457], [2.997, 4.334, 17.495], [0.309, 4.534, 23.034], [2.074, 2.052, 19.768], [5.557, 3.245, 23.399], [3.749, 1.923, 17.666], [0.309, 0.751, 21.64], [0.31, 6.0, 21.641], [2.057, 3.245, 23.405], [9.06, 7.119, 21.928], [3.799, 8.53, 21.445], [9.053, 2.596, 19.614], [3.807, 6.004, 21.64], [5.542, 9.906, 19.623], [5.341, 4.562, 19.342], [4.611, 5.885, 14.04], [5.667, 10.635, 14.727], [1.41, 6.825, 12.327], [3.752, 1.635, 14.342], [7.102, 8.864, 15.73], [2.458, 3.019, 15.751], [8.99, 1.03, 17.822], [3.565, 9.751, 15.12], [7.101, 3.999, 15.877], [9.109, 4.922, 16.119], [9.487, 5.878, 14.211], [0.14, 5.136, 18.331], [5.447, 1.349, 12.464], [5.315, 5.59, 16.355], [4.365, 6.479, 15.47], [1.78, 10.621, 16.026], [6.089, 2.626, 14.502], [5.255, 1.467, 14.06], [0.128, 10.01, 17.718]]}, "run_times": ["melt and quench of 2 cells with the learned potential PET-MAD, 64 runs (163 atoms): 2,156 to 5,299 s each on 4 vCPUs (AMD EPYC, Intel Xeon).", "r²SCAN relaxation, 128 runs (163 atoms): 114 to 1,486 s each on 16 vCPUs (AMD EPYC, Intel Xeon).", "HSE06 single point, 4 runs (163 atoms): 415 to 686 s each on 16 vCPUs (AMD EPYC, Intel Xeon)."]}